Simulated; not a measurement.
{"formula": "InAsO4·H2O", "space_group": "P-1", "property": "electric field gradients and quadrupole couplings", "method": {"name": "r²SCAN", "program": "dft", "known_error": "In our tests on 74 crystals, 83 quadrupole couplings of various elements lay typically 10% from the measured ones, and within 25% four times in five, though small ones can be far off."}, "notes": ["The gradients are for atoms at rest. Vzz is the tensor's principal value of largest size. A coupling is the size of eQVzz/h, for the isotope's tabulated quadrupole moment Q (Stone, IAEA, INDC(NDS)-0833, 2021). A site's number counts its element's sites in the structure's order.", "Spin–orbit coupling is left out, which can move the gradients at and beside In. In our tests it moved some heavy elements' by next to nothing, and Bi's in Bi₂Se₃ by over half.", "Our tests had no ²H. Where water or a CH₃, NH₃ or NH₄ group turns, a measured coupling is an average, and can be far smaller.", "The remaining notes are on the crystal's structure and ground state.", "The gap in r²SCAN is typically 20 to 30% too narrow, by our tests."], "structure": {"cell": {"a": 5.522, "b": 5.707, "c": 6.715, "alpha": 98.67, "beta": 94.57, "gamma": 107.32}, "sites": [["In", "2i", 0.1328, 0.2271, 0.219], ["H", "2i", 0.3927, 0.8622, 0.2608], ["H", "2i", 0.428, 0.8834, 0.7905], ["As", "2i", 0.2367, 0.3795, 0.7432], ["O", "2i", 0.0557, 0.262, 0.5194], ["O", "2i", 0.1453, 0.1522, 0.889], ["O", "2i", 0.1831, 0.6417, 0.8548], ["O", "2i", 0.4177, 0.0416, 0.2703], ["O", "2i", 0.4459, 0.5661, 0.2607]], "relaxed_in": "r²SCAN", "starting_structure": "a measured one from the Crystallography Open Database"}, "values": {"sites": {"In": {"Vzz_1e21_V_per_m2": 4.26, "asymmetry": 0.51, "isotope": "115In", "quadrupole_coupling_size_MHz": 79.5, "highest_NQR_line_MHz": 13.0}, "H1": {"Vzz_1e21_V_per_m2": 3.32, "asymmetry": 0.16, "isotope": "2H", "quadrupole_coupling_size_MHz": 0.23, "highest_NQR_line_MHz": 0.181}, "H2": {"Vzz_1e21_V_per_m2": 3.27, "asymmetry": 0.16, "isotope": "2H", "quadrupole_coupling_size_MHz": 0.226, "highest_NQR_line_MHz": 0.178}, "As": {"Vzz_1e21_V_per_m2": 4.34, "asymmetry": 0.69, "Vzz_axis": "towards a neighbouring O", "isotope": "75As", "quadrupole_coupling_size_MHz": 32.6, "highest_NQR_line_MHz": 17.6}, "O1": {"Vzz_1e21_V_per_m2": 14.2, "asymmetry": 0.43, "isotope": "17O", "quadrupole_coupling_size_MHz": 8.8, "highest_NQR_line_MHz": 2.55}, "O2": {"Vzz_1e21_V_per_m2": 11.9, "asymmetry": 0.7, "isotope": "17O", "quadrupole_coupling_size_MHz": 7.37, "highest_NQR_line_MHz": 2.05}, "O3": {"Vzz_1e21_V_per_m2": 13.2, "asymmetry": 0.31, "isotope": "17O", "quadrupole_coupling_size_MHz": 8.18, "highest_NQR_line_MHz": 2.41}, "O4": {"Vzz_1e21_V_per_m2": -14.3, "asymmetry": 0.57, "isotope": "17O", "quadrupole_coupling_size_MHz": 8.87, "highest_NQR_line_MHz": 2.52}, "O5": {"Vzz_1e21_V_per_m2": 13.7, "asymmetry": 0.4, "isotope": "17O", "quadrupole_coupling_size_MHz": 8.46, "highest_NQR_line_MHz": 2.46}}}, "ground_state": {"method": "r²SCAN", "program": "dft", "energy_above_hull_meV_per_atom": 0, "magnetic_order": "none"}, "notes_on_the_results": {"notes": ["By Löwdin's projections, As's p orbital along the axis of Vzz holds 0.67 electrons, and the two across it 0.66 each on average. These counts move charge from anions to cations, so they compare only between sites with like neighbours, and to about 0.03 electron. In our tests an imbalance of under 0.2 electron followed the gradient poorly."]}, "run_times": {"this_property": ["r²SCAN single point with electric field gradients (18 atoms, 216 k-points): 9 s on 16 vCPUs (AMD EPYC).", "r²SCAN single point (18 atoms, 216 k-points): 11 s on 16 vCPUs (AMD EPYC).", "Together these used 5.3 vCPU-minutes."]}}